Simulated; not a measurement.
{"property": "migration barrier of a dopant or an impurity", "host": "La2O3", "host_structure": "hexagonal", "guest": "Ru", "defect": "interstitial Ru", "charge": 1, "unpaired_electrons": 1, "choice_of_charge": "A rough first look in r²SCAN tried the charges +4, +3, +2 and +1. This one was taken as the lowest of those over part of the gap. It needn't be the stable one at a given Fermi level.", "definition": "The highest point of the lowest path that was found on which the guest can travel without end in at least one direction, counted from the defect's lowest form (a form is a relaxed local minimum), at a fixed charge and spin. As for diffusion in equilibrium, the path needn't pass through that form, though a guest that starts there has to get out of it first. The guest may take a host atom's site while that atom stays beside it (within 3.3 Å for the lowest form, unless the path has a lower one, and about 4.7 Å on the way, or 0.3 Å more in the larger cell). It leaves out the energy to form the defect, and any trapping at others.", "method": "Plane-wave PAW DFT in our DFT code, on the host's r²SCAN lattice, with the supercell fixed and all atoms free. Forms were relaxed from many starts and joined by climbing-image elastic bands, in r²SCAN at 420 eV, in 90 sites with one mean-value k-point. The search then went on from its low forms and hops in 240 sites with the Γ point. In all it took 150 relaxations and 91 bands in r²SCAN. r²SCAN's barrier is from single points on the deciding structures, at 520 eV with one mean-value k-point. HSE06's adds to each of those the change from r²SCAN to HSE06 in the 90-site cell, where both relaxed the forms and the bands. HSE06 had no search of its own. The number of unpaired electrons was held, and a path on which it changes could be lower. A charged cell has a uniform background, and no correction, which would nearly cancel in a barrier. There is no zero-point, thermal, spin–orbit or added dispersion term.", "known_errors": "Against measured barriers of interstitials, r²SCAN missed 13 in covalent semiconductors, mostly silicon, by 0.11 eV on average (at worst 0.75 too low); 5 of H, Li and He in TiO₂, SnO₂ and In₂O₃ by 0.42 eV on average (at worst 1.15 too low); and 10 loosely measured ones, most in nitrides, by 0.43 eV on average (at worst 1.15 too low). HSE06 did about as well. None was of a halogen or in HfO₂, ZrO₂ or Al₂O₃, and a measured barrier can include trapping or be along a harder direction. The search can miss a lower form or path. A second one, with other random starts and twice the effort, moved 3 of 97 barriers by over 0.1 eV. VASP, on the same structures, came within 0.02 eV of 18 r²SCAN barriers of closed-shell defects in hosts with a gap, on average, and 0.11 at worst.", "migration_barrier_eV": {"r2SCAN": 2.01, "HSE06": 1.94}, "r2SCAN_barrier_is_for_travel": "within the (0 0 1) plane", "directions": {"about": "These are r²SCAN's as relaxed, and those by extent count from form A. Directions and planes are in the conventional cell, and stand for their equivalents, which together may span more dimensions than one path does. All but the lowest had a lighter search, and so are upper bounds.", "r2SCAN_barriers_by_extent_of_travel_eV": {"within the (0 0 1) plane": 2.01, "in all three dimensions": 2.59}}, "path": {"about": "Structures and energies here are r²SCAN's as relaxed, before the final single points, and energies count from form A. A letter stands for all of a form's copies by symmetry, and a hop may be taken either way. Up to five of the lowest forms are listed, with those on the path. Other atoms than those named may lie well off their sites.", "forms": {"A": {"r2SCAN_energy_eV": 0.0, "is": "Ru between the sites. Nearest to the guest are 4 O at 2.20 to 2.21 Å and 2 O at 2.54 to 2.55 Å."}, "B": {"r2SCAN_energy_eV": 0.73, "is": "Ru between the sites. Nearest to the guest are 4 O at 2.10 Å and 2 La at 2.53 to 2.54 Å."}, "C": {"r2SCAN_energy_eV": 0.82, "is": "Ru between the sites. Nearest to the guest are 4 O at 2.02 to 2.18 Å and 1 La at 2.41 Å."}, "D": {"r2SCAN_energy_eV": 1.79, "is": "Ru between the sites. Nearest to the guest are 4 O at 2.08 to 2.15 Å."}, "E": {"r2SCAN_energy_eV": 1.92, "is": "Ru between the sites, with a displaced La atom 2.6 Å from it. Nearest to the guest are 4 O at 1.99 to 2.21 Å."}}, "hops": [{"hop": 1, "between": ["A", "D"], "largest_moves": "Ru by 2.0 Å, O by 1.1 Å and O by 1.0 Å", "r2SCAN_energies_along_it_eV": [0.0, 0.13, 0.59, 0.9, 1.43, 1.8, 2.01, 1.92, 1.79], "is_the_highest": true, "its_moments_or_occupations_change_on_the_way": true}], "a_sequence_of_hops_that_repeats": [1, 1], "at_the_highest_saddle": "Nearest to the guest are 3 O at 2.01 to 2.19 Å."}, "r2SCAN_as_relaxed_by_sites_in_the_supercell_eV": {"90": 2.06, "240": 2.01, "90, for the larger cell's form and saddle": 2.06}, "structures": {"about": "The cells are the host's r²SCAN ones. The atoms are those within 4.5 Å of the guest, in Å from it, as r²SCAN relaxed them. The saddle needn't lie beside the lowest form.", "space_group": "P-3m1 (164)", "conventional_cell_ang": [[3.936, 0.0, 0.0], [-1.968, 3.408, 0.0], [0.0, 0.0, 6.124]], "supercell_ang": [[15.743, 0.0, 0.0], [-7.872, 13.634, 0.0], [0.0, 0.0, 18.372]], "lowest_form": ["Ru 0.00 0.00 0.00", "O 1.74 -1.04 0.84", "O -1.75 1.04 -0.84", "O -1.75 -1.05 0.84", "O 1.75 1.05 -0.84", "O 0.00 2.35 0.97", "O 0.00 -2.35 -0.98", "La 1.98 1.21 1.71", "La -1.98 1.21 1.71", "La 1.98 -1.21 -1.72", "La -1.98 -1.21 -1.72", "La 0.00 -2.43 1.65", "La 0.00 2.43 -1.65", "O 0.00 0.06 3.32", "O 0.00 -0.05 -3.32"], "highest_saddle": ["Ru 0.00 0.00 0.00", "O 0.99 0.45 1.69", "O -0.74 -0.68 -1.76", "O -2.09 0.27 0.58", "La -0.92 -0.99 2.26", "La 1.28 0.65 -2.23", "O 2.72 -0.50 -0.75", "O 1.24 2.70 -0.94", "O -0.88 -2.98 0.93", "La -2.80 0.48 -1.73", "La 1.20 2.82 1.53", "La -0.85 -3.05 -1.53", "La 3.10 -0.71 1.62", "O -0.81 1.90 -3.20", "O -1.11 1.70 3.25", "O 1.15 -2.15 3.15", "O -2.79 2.68 -0.93", "O -0.79 3.84 0.87", "La -2.70 2.60 1.50", "O 1.43 -1.96 -3.24", "La -0.80 3.84 -1.58", "O 1.13 -4.10 -0.89", "O 3.11 -2.93 0.88", "La 3.05 -2.87 -1.55"]}, "warnings_in_any_run_including_those_set_aside": {"cutoff_below_recommended": "The cutoff of 420 eV is below the recommended 500 eV.", "changed_orbitals": "An atom's p, d or f electrons moved to other orbitals or atoms between two SCF runs.", "changed_spin": "The magnetic moment of an atom or the cell changed by 0.3 Bohr magnetons between two SCF runs.", "lost_moment": "An atom or the cell lost its initial magnetic moment.", "neb_electronic_states": "The barrier may be based on energies from two different electronic states.", "neb_end_point": "The last end point is at least 1.001 eV higher than another geometry on the same side of the energy maximum, so the barrier from this end point is underestimated."}, "run_times": ["a first look at one charge, with several r²SCAN relaxations side by side, in our DFT code (91 atoms): 1,007 s on 16 vCPUs (AMD EPYC).", "a stretch of the search, which is many r²SCAN relaxations and elastic bands, in our DFT code, 8 runs (91 to 241 atoms): 4,158 to 9,099 s each on 16 vCPUs (AMD EPYC).", "a stretch of the search, which is many r²SCAN relaxations and elastic bands, in our DFT code, 4 runs (91 to 241 atoms): 2,612 to 7,575 s each on 32 vCPUs (AMD EPYC).", "r²SCAN single point, in our DFT code, 2 runs (91 atoms): 31 to 36 s each on 16 vCPUs (AMD EPYC).", "r²SCAN single point, at the higher cutoff and on the finer mesh, in our DFT code, 3 runs (241 atoms): 225 to 372 s each on 16 vCPUs (AMD EPYC).", "relaxations in r²SCAN and then in HSE06, in our DFT code (91 atoms): 268 s on 16 vCPUs (AMD EPYC).", "elastic bands in r²SCAN and then in HSE06, with their ends' relaxations, in our DFT code, 2 runs (91 atoms): 2,606 to 2,975 s each on 16 vCPUs (AMD EPYC).", "elastic bands in r²SCAN and then in HSE06, with their ends' relaxations, in our DFT code (91 atoms): 1,917 s on 32 vCPUs (AMD EPYC).", "HSE06 single point, in our DFT code (91 atoms): 260 s on 16 vCPUs (AMD EPYC)."]}